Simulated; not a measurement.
{"material": "amorphous B₆₈N₃₂ at 3.021 g/cm³", "nominal_atomic_percent": {"B": 68.0, "N": 32.0}, "how_its_cells_were_made": "Learned potentials (NEPs) cooled 6 melts of about 100 atoms (starting temperature 4500 to 4800 K) at 9.9 to 42 K/ps, at the stated density. Of several coolings of each, the amorphous one of lowest energy was annealed by the learned potential PET-MAD. The amorphous ones were 4 from NEP89. VASP, in r²SCAN+rVV10 without spin, then relaxed each glass's atoms at 0 K. Springs hindered gas molecules from forming while it was hot. The density is an input. So fast a quench leaves far more dangling bonds than a real film has, and the composition may really crystallise or unmix.", "cell": "Number 3 of 4. One cell's values scatter about the glass's.", "atoms_in_the_cell": {"B": 68, "N": 32}, "structure": {"method": "A learned potential's quench, last relaxed in r²SCAN+rVV10 by our DFT code.", "cubic_cell_side_angstrom": 8.664, "positions_angstrom": {"B": [[1.61, 1.33, 8.59], [2.54, 1.87, 4.61], [4.92, 0.86, 5.56], [8.44, 3.63, 5.12], [4.29, 2.31, 1.45], [4.87, 6.48, 0.51], [1.35, 8.24, 4.73], [2.74, 5.31, 1.2], [8.11, 4.98, 6.94], [0.44, 6.67, 5.05], [6.41, 4.27, 7.68], [2.48, 2.81, 0.11], [2.17, 5.75, 7.51], [6.4, 3.81, 0.66], [4.54, 2.13, 7.54], [6.46, 2.08, 8.06], [5.75, 7.95, 4.69], [0.8, 4.01, 6.35], [3.13, 7.76, 5.34], [1.53, 0.69, 2.3], [1.96, 3.53, 5.11], [6.28, 7.47, 2.18], [6.98, 0.89, 7.05], [2.33, 3.78, 7.0], [6.57, 5.7, 6.69], [4.87, 7.42, 3.1], [3.72, 6.15, 5.84], [8.27, 2.32, 1.1], [8.22, 0.0, 1.01], [0.89, 5.94, 6.53], [1.47, 7.23, 2.37], [8.2, 5.8, 3.89], [8.0, 6.55, 6.35], [2.63, 3.35, 2.6], [0.51, 8.23, 7.58], [7.21, 5.74, 1.71], [7.96, 4.43, 8.5], [2.77, 0.21, 6.57], [2.07, 4.46, 3.78], [6.22, 4.94, 5.09], [7.07, 1.5, 4.54], [2.05, 6.62, 5.19], [4.9, 2.63, 3.83], [0.67, 2.58, 3.53], [4.81, 4.75, 2.24], [1.35, 5.94, 3.72], [4.17, 3.5, 6.53], [1.01, 2.74, 7.58], [8.13, 8.06, 5.58], [6.95, 7.29, 8.29], [5.86, 2.85, 6.6], [0.6, 4.01, 1.33], [2.71, 7.71, 0.24], [7.92, 8.13, 3.2], [5.53, 6.48, 5.53], [4.0, 8.53, 2.2], [3.44, 4.49, 5.33], [0.59, 1.57, 6.1], [3.57, 4.97, 7.08], [4.2, 8.56, 4.29], [4.67, 5.42, 4.55], [7.13, 3.59, 3.03], [2.76, 5.82, 2.81], [4.96, 3.77, 5.04], [0.68, 6.58, 0.9], [4.66, 4.22, 8.47], [6.2, 1.37, 2.02], [4.87, 8.44, 7.77]], "N": [[4.04, 1.47, 4.44], [4.16, 0.79, 6.94], [7.2, 8.58, 4.47], [6.26, 8.4, 7.69], [8.5, 3.15, 2.43], [0.52, 1.08, 1.05], [0.12, 3.22, 0.06], [6.35, 4.5, 2.04], [8.49, 5.32, 1.02], [8.41, 0.45, 6.65], [6.71, 2.29, 0.84], [4.29, 5.9, 3.19], [4.2, 3.29, 2.54], [4.74, 1.0, 1.73], [2.1, 3.86, 1.24], [8.47, 2.17, 4.8], [7.51, 4.48, 4.28], [7.12, 0.08, 1.97], [1.95, 1.94, 3.09], [6.3, 6.65, 0.82], [8.41, 7.61, 0.02], [4.0, 2.81, 0.1], [7.5, 6.65, 2.92], [6.25, 1.59, 5.8], [2.57, 8.29, 1.73], [2.04, 6.29, 0.21], [4.24, 5.21, 0.88], [4.15, 7.52, 8.57], [1.81, 0.89, 5.52], [6.36, 2.22, 3.34], [0.79, 8.39, 3.26], [1.93, 8.64, 7.88]]}}, "density": {"method": "It's an input.", "g_per_cm3": 3.02}, "pressure": {"method": "The static pressure at that density, in r²SCAN+rVV10 by our DFT code.", "known_error": "It was within 1.5 GPa of VASP's in 19 films. It depends on the quench, and isn't a prediction of a deposited film's stress.", "gpa": 9.9}, "thermal_conductivity": {"method": "Calculated by the harmonic theory of Allen and Feldman, in r²SCAN+rVV10 without spin, by our plane-wave PAW DFT code. That relaxed the cell's atoms again at its volume, to 0.003 eV/Å, and found its force constants by perturbation theory, at 500 eV and the k-point (¼, ¼, ¼). They were interpolated to 4×4×4 wavevectors, with the long-ranged forces of the Born charges. A mode's diffusivity sums its couplings to the others by the heat flux, and we gave that sum's delta function a Gaussian's standard deviation of 2.5 meV, which is four spacings of the lower half of the modes. The modes have Bose–Einstein statistics, and the structure is frozen at every temperature. Anharmonicity, the long free paths of sound waves, any electrons' heat and a film's interfaces are left out.", "known_error": "It failed its check, and can read far too low. For 17 films of silicon nitride, silicon and carbon at room temperature, it gave a median 0.7 of the measured value, and 0.4 to 1.0 for eight in ten. It told them apart no better than one constant does. Hydrogenated silicon came out at a third of the measured value, and a bulk diamond-like carbon at under a tenth. Three carbon films read 0.8 to 1.5 at room temperature, and 0.4 to 0.9 at 100 K.", "cautions": ["Some of these results are doubtful; see the notes after them."], "at_300_k_w_per_m_k": 2.27, "along_x_y_and_z_at_300_k_w_per_m_k": [2.44, 2.3, 2.06], "by_temperature_w_per_m_k": {"100 K": 0.495, "150 K": 0.978, "200 K": 1.47, "250 K": 1.9, "300 K": 2.27, "400 K": 2.79, "500 K": 3.13, "600 K": 3.35}, "notes_on_the_results": {"cautions": ["In this cell, halving or doubling the Gaussian changes the value at 300 K by 13%.", "In this cell, halving or doubling the Gaussian changes the value at 100 K by 38%."]}}, "dielectric_response": {"method": "Perturbation theory in r²SCAN+rVV10 by our DFT code, on a shifted 2×2×2 mesh, with the ions' part from the harmonic modes at Γ. One soft mode can dominate that part in a cell.", "known_error": "These weren't checked against measurements, and defect levels in a quenched cell's gap can inflate them. In 16 cells the electronic constant was a median 7% above that of a method in VASP, and the static one 11%.", "electronic_dielectric_constant": 9.46, "static_dielectric_constant": 16.6, "mean_born_charges_e": {"B": 1.09, "N": -2.31}}, "notes_on_the_results": {"remarks": ["2 of the 6 melts ended with crystallites or stacked layers, and are left out."]}, "run_times": ["r²SCAN+rVV10 relaxation, perturbation theory with a field and Allen–Feldman sums in our DFT code (100 atoms): 339 s on 16 vCPUs (AMD EPYC)."]}